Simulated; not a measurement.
{"formula": "BaRh2P4", "space_group": "I4/mmm", "property": "optical response and colour of a metal", "method": {"name": "r²SCAN", "program": "dft", "known_error": "In our tests on 21 metals, its reflectance near 633 nm missed the measured one by 4 percentage points in the median, but by 19 to 28 in copper, TiN and AuAl₂, and in an earlier test by 38 in VN."}, "notes": ["The spectrum is that of independent particles, without local fields or spin–orbit coupling. The free electrons' damping isn't calculated, but taken as 0.1 eV. The transitions between bands are smeared by 0.1 eV, and their lifetimes, which would smooth peaks and dips, are left out.", "A reflectance is a flat surface's at normal incidence, and the colour is that of its mirror reflection in daylight. They and ε are means over polarisations. The film is free-standing and has that mean ε, and the sunlight is AM1.5G. The sphere is far smaller than the wavelength, and a value for a range is a mean over photon energy. The dip is the lowest clear local minimum from 390 to 750 nm, and its place is only rough.", "The lowest plasmon is taken as the first energy at which ε₁ rises through zero with an ε₂ under 2, or under 5 if that zero is sharp. The strongest peak of energy loss can lie far higher. Over 8 eV ε₁ often grazes zero, so the plasmon can be many eV wide, and another zero could have counted. Its energy hasn't been tested against measurement."], "structure": {"cell": {"a": 6.795, "c": 5.74}, "sites": [["Ba", "2a", 0, 0, 0], ["Rh", "4d", 0, 0.5, 0.25], ["P", "8j", 0.2667, 0.5, 0]], "relaxed_in": "r²SCAN", "starting_structure": "a calculated one from the Alexandria database"}, "values": {"unscreened_plasma_energy_of_free_electrons_eV": 4.21, "least_unscreened_plasma_energy_over_polarisations_eV": 3.45, "polarisation_of_plasmon_and_onset": "across c", "lowest_plasmon_eV": 14.48, "interband_onset_eV": null, "reflectance_percent": {"450 nm": 34, "550 nm": 42, "633 nm": 45, "650 nm": 45}, "permittivity_at_633_nm": {"ε1": 2.1, "ε2": 12}, "dip_in_reflectance": {"wavelength_nm": 440, "reflectance_percent": 32}, "interband_ε2": {"0.5 eV": 63, "0.75 eV": 20, "1 eV": 14, "1.25 eV": 11, "1.5 eV": 10, "2 eV": 12, "3 eV": 8.9, "5 eV": 7.5}, "colour_CIELAB": {"L*": 71, "a*": 0, "b*": 9, "C*": 9}, "sunlight_absorbed_by_an_opaque_piece_percent": 49, "daylight_through_a_10_nm_film_percent": 38, "width_of_hyperbolic_range_eV": 0.0, "absorption_of_a_small_sphere_in_water_um2_per_um3": {"400 to 700 nm": 20, "700 to 1350 nm": 8.3}, "mean_interband_ε2_from_800_to_2500_nm": 19}, "ground_state": {"method": "r²SCAN", "program": "dft", "energy_above_hull_meV_per_atom": 52, "magnetic_order": "none"}, "notes_on_the_results": {"notes": ["The free electrons' plasma energy is 4.21 eV (4.5 across c and 3.4 along c). The plasmon is given for light polarised across c, where the crystal conducts best. That polarisation's ε₁ first rises through zero at 2.36 eV, but with an ε₂ of 8.6 that is too damped to count as a plasmon. The lowest zero that is sharp, or has little loss, is the plasmon at 14.48 eV.", "Up to 8 eV, the mean ε₂ of the transitions between bands has local peaks of 9.6 at 3.2 eV and 7.7 at 7.3 eV. For light polarised across c, the ε₂ of the transitions between bands is already over 1 at 0.3 eV, the lowest energy that is looked at, so no onset is given. A clear window, in which it stays under 1 just above the plasmon, is looked for only where the plasmon lies under 5 eV.", "At 633 nm, by axis, ε is −0.77 + 11i across c and 7.8 + 15i along c.", "Between 0.5 and 5 eV, a small sphere of it in water absorbs with its most prominent peak at 2.72 eV, where its cross-section for each volume is 26 μm² per μm³ and ε is 1.3 + 7.6i for the polarisation that absorbs most. By 5 eV that cross-section has risen further, to 53. The sphere's plasmon needs ε₁ near −3.5 and a small ε₂.", "From 0.90 eV to 2.35 eV, ε₁ is negative for one polarisation and positive for another, and that is the widest of several such stretches. But to count as hyperbolic it has to be larger in size than ε₂ in both, and no such range is 0.05 eV wide. Within that stretch it comes nearest at 1.16 eV, where ε is −17 + 14i across c and 8.5 + 9.9i along c."]}, "run_times": {"this_property": ["r²SCAN single point with independent-particle optics (7 atoms, 8×8×8 k-mesh, 87 bands, k·p interpolation between the k-points): 50 s on 4 vCPUs (AMD EPYC)."]}}